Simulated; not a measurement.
{"formula": "CaIrZnSi2", "space_group": "I-4m2", "property": "optical response and colour of a metal", "method": {"name": "r²SCAN", "program": "dft", "known_error": "In our tests on 21 metals, its reflectance near 633 nm missed the measured one by 4 percentage points in the median, but by 19 to 28 in copper, TiN and AuAl₂, and in an earlier test by 38 in VN."}, "notes": ["The spectrum is that of independent particles, without local fields or spin–orbit coupling. The free electrons' damping isn't calculated, but taken as 0.1 eV. The transitions between bands are smeared by 0.1 eV, and their lifetimes, which would smooth peaks and dips, are left out.", "A reflectance is a flat surface's at normal incidence, and the colour is that of its mirror reflection in daylight. They and ε are means over polarisations. The film is free-standing and has that mean ε, and the sunlight is AM1.5G. The sphere is far smaller than the wavelength, and a value for a range is a mean over photon energy. The dip is the lowest clear local minimum from 390 to 750 nm, and its place is only rough.", "The lowest plasmon is taken as the first energy at which ε₁ rises through zero with an ε₂ under 2, or under 5 if that zero is sharp. The strongest peak of energy loss can lie far higher. Over 8 eV ε₁ often grazes zero, so the plasmon can be many eV wide, and another zero could have counted. Its energy hasn't been tested against measurement."], "structure": {"cell": {"a": 4.06, "c": 10.222}, "sites": [["Ca", "2a", 0, 0, 0], ["Ir", "2c", 0, 0.5, 0.25], ["Zn", "2d", 0, 0.5, 0.75], ["Si", "4e", 0, 0, 0.3824]], "relaxed_in": "r²SCAN", "starting_structure": "a calculated one from the Open Quantum Materials Database"}, "values": {"unscreened_plasma_energy_of_free_electrons_eV": 4.48, "least_unscreened_plasma_energy_over_polarisations_eV": 4.1, "polarisation_of_plasmon_and_onset": "across c", "lowest_plasmon_eV": 16.83, "interband_onset_eV": null, "reflectance_percent": {"450 nm": 41, "550 nm": 42, "633 nm": 46, "650 nm": 51}, "permittivity_at_633_nm": {"ε1": -1.6, "ε2": 9.7}, "dip_in_reflectance": {"wavelength_nm": 510, "reflectance_percent": 38}, "interband_ε2": {"0.5 eV": 57, "0.75 eV": 39, "1 eV": 31, "1.25 eV": 24, "1.5 eV": 17, "2 eV": 9.7, "3 eV": 12, "5 eV": 7.2}, "plasmonic_quality_−ε1/ε2_at_633_nm": 0.17, "colour_CIELAB": {"L*": 71, "a*": 5, "b*": 1, "C*": 5}, "sunlight_absorbed_by_an_opaque_piece_percent": 44, "daylight_through_a_10_nm_film_percent": 39, "width_of_hyperbolic_range_eV": 0.0, "absorption_of_a_small_sphere_in_water_um2_per_um3": {"400 to 700 nm": 19, "700 to 1350 nm": 6.6}, "mean_interband_ε2_from_800_to_2500_nm": 32}, "ground_state": {"method": "r²SCAN", "program": "dft", "energy_above_hull_meV_per_atom": 90, "magnetic_order": "none"}, "notes_on_the_results": {"notes": ["The free electrons' plasma energy is 4.48 eV (4.7 across c and 4.1 along c). The plasmon is given for light polarised across c, where the crystal conducts best. That polarisation's ε₁ first rises through zero at 1.99 eV, but with an ε₂ of 11 that is too damped to count as a plasmon. The lowest zero that is sharp, or has little loss, is the plasmon at 16.83 eV.", "Up to 8 eV, the mean ε₂ of the transitions between bands has local peaks of 12 at 3.0 eV and 8.7 at 6.8 eV. For light polarised across c, the ε₂ of the transitions between bands is already over 1 at 0.3 eV, the lowest energy that is looked at, so no onset is given. A clear window, in which it stays under 1 just above the plasmon, is looked for only where the plasmon lies under 5 eV.", "At 633 nm, depending on the polarisation, it reflects 45% across c and 50% along c, a contrast of 5 points.", "Between 0.5 and 5 eV, a small sphere of it in water absorbs with its most prominent peak at 1.95 eV, where its cross-section for each volume is 21 μm² per μm³ and ε is −3.7 + 7.8i for the polarisation that absorbs most. By 5 eV that cross-section has risen further, to 57. The sphere's plasmon needs ε₁ near −3.5 and a small ε₂.", "From 3.05 eV to 3.66 eV, ε₁ is negative for one polarisation and positive for another, and that is the widest of several such stretches. But to count as hyperbolic it has to be larger in size than ε₂ in both, and no such range is 0.05 eV wide. Within that stretch it comes nearest at 3.28 eV, where ε is −1.6 + 11i across c and 4.3 + 9.2i along c."]}, "run_times": {"this_property": ["r²SCAN single point with independent-particle optics (5 atoms, 864 k-points, 61 bands, k·p interpolation between the k-points): 68 s on 4 vCPUs (Intel Xeon)."]}}